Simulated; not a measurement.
{"material": "amorphous SiO₂/largely crystalline HfO₂ with an oxide layer of 75% Po and 25% In", "family": "dipole layers between amorphous silica and largely crystalline hafnia", "design": {"dopant": "Po", "codopant": "In", "share": 25}, "added_cations_1e14_per_cm2": {"In": 1.81, "Po": 5.44}, "method": "Learned potentials made this structure. NEP89 quenched the two films, and PET-MAD relaxed them, and then, with every mass set to 25 u, melted the middle of the stack at 5000 K, held it at 3200 K for 4.5 ps, cooled it to 1400 K in 9 ps and then to 100 K, and relaxed it. r²SCAN at 500 eV (PAW, Γ point, dipole correction) then relaxed it for up to 12 steps, towards 0.12 eV/Å. Atoms tagged 0 stayed where the potentials put them, and those tagged 2 moved as one body. The undoped stacks' and crystalline oxides' values were calculated beforehand in the DFT code, with the same PAW files. A threshold shift is the vacuum step of a blank, which is the same stack with a layer of HfO₂, less this stack's.", "check_against_measurements": "This method missed its check: for six elements, differences between mean shifts were 0.32 V off, where 0.25 was allowed and predicting no change gives 0.44. That supports a large change's direction, and not its size. The other quantities are unchecked. No measured shift was compared for In. No measured shift was compared for Po.", "limits": "There is no silicon channel, gate metal or fixed charge, and the layer was put at the interface by hand. The potentials have no explicit long-range electrostatics. PET-MAD's energies favour large dipoles more than r²SCAN's do, so it probably exaggerates differences between layers. The slab's free faces can set its gap. The melt's height is fixed by an assumed volume for each oxide, which the added thickness mostly repeats.", "note": "This is one small glass. Its step scatters from glass to glass by 0.6 to 1.2 V, depending on the layer, so only the mean of many is a prediction. A state's shares are as the DFT code divides it among the atoms, and another division would give other shares.", "zero_of_the_shifts": "The blank only adds HfO₂ to HfO₂, which should shift nothing, yet its vacuum step lies 0.26 ± 0.05 V from that of the stack with no layer, for an unknown cause. So the zero of these shifts is unsure by about that much, and those from the blank were mostly more negative than the measured ones.", "threshold_shift_of_all_cells_V": {"mean": -0.716, "standard_error": 0.068, "cells": 125, "mean_from_the_stack_with_no_layer": -0.455}, "r2SCAN": {"vacuum_step_hafnia_less_silica_eV": 0.575, "slab_gap_eV": 1.489, "highest_filled_state_shares": {"Si": 0.0, "O": 0.94, "Hf": 0.05, "Po": 0.0, "In": 0.01}, "lowest_empty_state_shares": {"Si": 0.03, "O": 0.46, "Hf": 0.01, "Po": 0.51, "In": 0.0}, "threshold_shift_V": -1.841, "largest_force_left_eV_per_angstrom": 0.513, "dopants": {"In": {"effective_coordination_number": 5.0, "oxygen_bond_angstrom": 2.152, "share_of_its_oxygens_on_Si": 0.27, "share_of_its_oxygens_on_Hf": 0.73}, "Po": {"effective_coordination_number": 3.71, "oxygen_bond_angstrom": 2.087, "share_of_its_oxygens_on_Si": 0.52, "share_of_its_oxygens_on_Hf": 0.38}}, "Si_O_Si_bridges": 39, "oxygens_on_one_Si": 18, "O_O_bonds": 0}, "structure_from_the_learned_potentials": {"cell_angstrom": [10.5, 10.5, 30.0], "elements": "Si O Si O O O O O O Si O O Si O O O Si O O O Si O O O Si O O O O O Si O Si Si Si Si Si Si O O O O O Si Si O O O Si O O Si O Si Si O O Si O Si O O O O Si O O O O O Si O O O O Hf O O O O Hf O O Hf O Hf Hf O O O O O Hf O Hf O Hf O Hf Hf Hf O Hf O Hf O Hf O Hf O O Hf O O Hf O Hf O O O O O O Hf Hf Hf Hf O O O O Hf O O O O O O O O O Hf O O O O O O O O Po O Po Po Po In O O O In O O O Po O O Po", "tags": "11010110011110111000000011111010111100011100100100101001100110111001000112222112122212121111211211121212221122211211221112111221122222221111221211111111111111111111111", "positions_angstrom": [[1.657, 5.235, 13.279], [10.0, 0.98, 12.087], [9.562, 9.841, 6.762], [2.697, 4.57, 14.274], [8.583, 8.67, 6.154], [8.279, 1.923, 10.315], [4.759, 1.241, 12.086], [3.155, 3.699, 8.317], [9.185, 4.072, 6.057], [3.584, 6.651, 11.31], [3.061, 0.024, 10.39], [0.038, 8.676, 12.524], [7.769, 7.647, 9.881], [2.905, 9.26, 8.049], [3.607, 8.033, 10.465], [5.953, 3.087, 10.443], [2.68, 9.109, 9.677], [1.441, 1.63, 7.752], [7.373, 2.01, 6.236], [2.531, 6.176, 7.767], [7.741, 3.559, 6.688], [5.068, 5.57, 8.046], [2.299, 7.861, 5.826], [6.284, 1.317, 8.508], [3.318, 0.444, 11.942], [1.265, 2.832, 10.034], [9.1, 8.488, 10.256], [7.568, 6.377, 12.718], [0.726, 6.736, 16.828], [8.574, 0.166, 7.778], [1.209, 8.277, 16.597], [7.752, 3.458, 8.343], [6.323, 7.383, 12.333], [7.026, 2.463, 9.411], [1.954, 2.927, 11.484], [4.979, 2.869, 11.74], [7.122, 0.737, 7.251], [2.515, 6.272, 6.149], [0.587, 4.054, 7.772], [3.145, 9.763, 12.993], [10.306, 9.131, 16.499], [3.463, 5.544, 10.159], [2.121, 0.061, 5.848], [1.067, 1.28, 6.183], [9.663, 5.267, 15.027], [4.037, 5.784, 5.672], [10.129, 0.573, 5.849], [1.167, 8.645, 10.068], [3.575, 5.255, 8.601], [0.416, 9.106, 7.273], [1.085, 4.043, 12.276], [7.108, 8.424, 6.852], [10.467, 6.478, 11.2], [5.492, 5.781, 6.486], [1.964, 9.177, 6.723], [6.57, 8.023, 10.879], [6.121, 8.456, 13.524], [1.657, 3.068, 8.489], [7.347, 8.009, 8.412], [8.42, 1.184, 11.737], [8.032, 6.03, 9.986], [6.373, 9.893, 6.693], [4.93, 6.549, 12.207], [2.392, 6.428, 12.406], [10.474, 8.111, 11.0], [0.985, 2.749, 5.474], [1.237, 5.369, 5.601], [6.744, 1.872, 15.453], [6.233, 7.219, 6.22], [6.572, 4.59, 6.16], [0.334, 4.105, 6.171], [1.84, 8.547, 15.087], [0.307, 5.832, 13.972], [2.374, 8.215, 22.705], [0.611, 3.281, 24.52], [4.123, 7.101, 22.992], [5.869, 5.694, 22.506], [6.118, 0.598, 18.17], [0.123, 1.828, 20.798], [7.627, 0.474, 24.457], [5.244, 9.348, 17.445], [4.119, 3.285, 24.519], [0.618, 0.472, 24.463], [4.117, 1.85, 22.994], [9.111, 7.248, 18.696], [0.623, 7.098, 22.999], [9.301, 6.193, 20.334], [7.615, 3.284, 24.516], [8.759, 10.153, 14.486], [5.421, 3.705, 13.001], [7.96, 9.618, 20.35], [10.323, 4.296, 16.149], [9.366, 4.434, 24.093], [8.736, 4.351, 14.012], [6.155, 5.317, 20.364], [2.362, 0.438, 22.508], [9.75, 10.434, 20.42], [7.664, 1.999, 12.952], [6.268, 2.417, 17.336], [2.365, 4.433, 24.094], [3.898, 2.821, 19.407], [5.867, 2.966, 22.698], [1.065, 4.883, 17.768], [4.116, 5.725, 24.46], [0.613, 1.848, 22.991], [4.13, 8.533, 24.52], [8.777, 7.89, 16.943], [0.757, 6.719, 20.874], [5.868, 4.435, 24.088], [7.623, 8.534, 24.518], [5.874, 8.218, 22.697], [2.589, 8.415, 19.609], [10.283, 4.74, 19.347], [9.366, 5.694, 22.513], [2.535, 5.469, 20.525], [1.415, 1.829, 15.556], [9.376, 9.686, 24.089], [9.377, 8.216, 22.705], [4.082, 2.111, 17.415], [3.753, 7.106, 20.86], [7.464, 6.835, 20.943], [0.628, 8.53, 24.526], [7.593, 10.291, 11.897], [4.614, 5.642, 17.291], [9.227, 2.872, 19.721], [7.618, 1.85, 22.987], [5.876, 9.683, 24.089], [7.983, 4.472, 20.236], [4.399, 1.506, 20.728], [5.871, 0.441, 22.506], [7.614, 5.726, 24.466], [7.623, 7.101, 22.993], [4.12, 0.474, 24.462], [2.364, 2.962, 22.708], [9.372, 0.44, 22.502], [2.36, 5.69, 22.51], [8.23, 2.882, 17.763], [9.45, 0.808, 18.585], [4.38, 9.312, 19.26], [2.194, 3.829, 19.391], [0.617, 5.723, 24.47], [2.375, 9.683, 24.094], [5.624, 3.727, 18.782], [9.365, 2.968, 22.7], [2.592, 6.339, 18.67], [7.788, 1.811, 20.774], [5.703, 4.348, 16.138], [7.018, 8.717, 16.983], [4.279, 4.418, 20.737], [4.471, 7.426, 16.445], [0.17, 10.316, 13.681], [2.241, 8.855, 17.675], [8.91, 5.233, 11.67], [6.836, 0.155, 13.828], [3.162, 2.824, 15.536], [6.229, 0.248, 20.358], [3.496, 3.336, 11.302], [4.539, 9.939, 15.587], [0.93, 9.368, 20.177], [6.833, 3.701, 14.422], [2.093, 1.51, 12.302], [0.482, 2.792, 18.073], [2.9, 4.42, 16.861], [3.849, 8.36, 14.522], [8.711, 6.416, 15.626], [5.703, 6.334, 18.721], [9.872, 1.825, 16.806]]}, "structure_after_r2SCAN": {"cell_angstrom": [10.5, 10.5, 30.0], "elements": "Si O Si O O O O O O Si O O Si O O O Si O O O Si O O O Si O O O O O Si O Si Si Si Si Si Si O O O O O Si Si O O O Si O O Si O Si Si O O Si O Si O O O O Si O O O O O Si O O O O Hf O O O O Hf O O Hf O Hf Hf O O O O O Hf O Hf O Hf O Hf Hf Hf O Hf O Hf O Hf O Hf O O Hf O O Hf O Hf O O O O O O Hf Hf Hf Hf O O O O Hf O O O O O O O O O Hf O O O O O O O O Po O Po Po Po In O O O In O O O Po O O Po", "tags": "11010110011110111000000011111010111100011100100100101001100110111001000112222112122212121111211211121212221122211211221112111221122222221111221211111111111111111111111", "positions_angstrom": [[1.714, 5.321, 13.257], [10.055, 1.442, 12.226], [9.562, 9.841, 6.762], [2.686, 4.643, 14.292], [8.583, 8.67, 6.154], [8.226, 1.928, 10.368], [4.843, 1.388, 12.148], [3.155, 3.699, 8.317], [9.185, 4.072, 6.057], [3.656, 6.729, 11.296], [3.282, 0.128, 10.356], [0.081, 9.133, 12.491], [7.828, 7.822, 9.9], [2.905, 9.26, 8.049], [3.584, 8.092, 10.433], [5.941, 3.16, 10.389], [2.738, 9.242, 9.681], [1.441, 1.63, 7.752], [7.373, 2.01, 6.236], [2.531, 6.176, 7.767], [7.741, 3.559, 6.688], [5.068, 5.57, 8.046], [2.299, 7.861, 5.826], [6.284, 1.317, 8.508], [3.456, 0.539, 11.927], [1.271, 2.847, 10.029], [9.136, 8.727, 10.203], [7.697, 6.753, 12.759], [0.862, 7.051, 16.952], [8.574, 0.166, 7.778], [1.394, 8.573, 16.722], [7.752, 3.458, 8.343], [6.377, 7.651, 12.33], [7.021, 2.472, 9.418], [1.979, 2.992, 11.463], [5.024, 2.995, 11.73], [7.122, 0.737, 7.251], [2.515, 6.272, 6.149], [0.587, 4.054, 7.772], [3.239, 9.87, 12.977], [10.523, 9.48, 16.746], [3.527, 5.598, 10.156], [2.121, 0.061, 5.848], [1.067, 1.28, 6.183], [9.712, 5.516, 15.042], [4.037, 5.784, 5.672], [10.129, 0.573, 5.849], [1.194, 8.983, 10.086], [3.575, 5.255, 8.601], [0.416, 9.106, 7.273], [1.149, 4.152, 12.221], [7.108, 8.424, 6.852], [10.523, 6.839, 11.291], [5.492, 5.781, 6.486], [1.964, 9.177, 6.723], [6.629, 8.282, 10.869], [6.086, 8.699, 13.515], [1.657, 3.068, 8.489], [7.347, 8.009, 8.412], [8.464, 1.355, 11.857], [8.134, 6.224, 10.1], [6.373, 9.893, 6.693], [5.036, 6.732, 12.148], [2.494, 6.492, 12.406], [10.501, 8.459, 11.022], [0.985, 2.749, 5.474], [1.237, 5.369, 5.601], [6.752, 2.039, 15.462], [6.233, 7.219, 6.22], [6.572, 4.59, 6.16], [0.334, 4.105, 6.171], [1.968, 8.828, 15.188], [0.303, 5.947, 13.835], [2.526, 8.452, 22.722], [0.764, 3.519, 24.537], [4.275, 7.339, 23.009], [6.021, 5.932, 22.523], [6.232, 0.82, 18.143], [0.24, 2.069, 20.798], [7.78, 0.712, 24.474], [5.401, 9.546, 17.48], [4.271, 3.523, 24.535], [0.77, 0.71, 24.48], [4.269, 2.088, 23.01], [9.172, 7.453, 18.712], [0.775, 7.336, 23.015], [9.425, 6.399, 20.353], [7.767, 3.522, 24.533], [9.113, 10.624, 14.67], [5.465, 3.94, 12.915], [8.113, 9.842, 20.327], [10.446, 4.616, 16.144], [9.518, 4.672, 24.11], [8.692, 4.614, 14.11], [6.278, 5.589, 20.399], [2.514, 0.675, 22.525], [9.891, 10.642, 20.489], [7.606, 2.162, 13.012], [6.344, 2.662, 17.366], [2.517, 4.671, 24.11], [3.965, 3.046, 19.447], [6.019, 3.203, 22.715], [1.152, 5.102, 17.778], [4.268, 5.963, 24.476], [0.765, 2.085, 23.008], [4.282, 8.771, 24.537], [8.972, 8.19, 16.993], [0.923, 6.942, 20.823], [6.02, 4.673, 24.104], [7.775, 8.772, 24.535], [6.026, 8.455, 22.714], [2.791, 8.688, 19.706], [10.346, 4.95, 19.317], [9.518, 5.932, 22.529], [2.68, 5.703, 20.547], [1.479, 1.941, 15.498], [9.528, 9.924, 24.106], [9.529, 8.453, 22.722], [4.115, 2.262, 17.452], [3.915, 7.334, 20.865], [7.604, 7.073, 20.953], [0.78, 8.768, 24.542], [7.869, 10.38, 12.162], [4.669, 5.858, 17.419], [9.328, 3.08, 19.753], [7.771, 2.088, 23.004], [6.028, 9.921, 24.105], [8.067, 4.7, 20.236], [4.54, 1.742, 20.733], [6.023, 0.679, 22.523], [7.766, 5.964, 24.482], [7.775, 7.338, 23.009], [4.272, 0.712, 24.478], [2.516, 3.2, 22.725], [9.524, 0.678, 22.519], [2.512, 5.927, 22.527], [8.312, 3.062, 17.741], [9.56, 1.034, 18.653], [4.612, 9.557, 19.342], [2.264, 4.063, 19.449], [0.769, 5.96, 24.487], [2.527, 9.921, 24.11], [5.631, 4.015, 18.716], [9.518, 3.206, 22.717], [2.892, 6.478, 18.622], [7.909, 2.032, 20.78], [5.695, 4.47, 16.128], [7.207, 9.069, 16.853], [4.407, 4.639, 20.749], [4.659, 7.595, 16.435], [0.42, 10.731, 13.664], [2.542, 9.062, 17.74], [9.058, 5.586, 11.805], [7.111, 0.312, 14.094], [3.222, 2.954, 15.626], [6.359, 0.446, 20.389], [3.519, 3.383, 11.275], [4.661, 10.139, 15.613], [1.109, 9.63, 20.183], [6.804, 3.882, 14.421], [2.148, 1.552, 12.258], [0.613, 3.004, 18.012], [2.949, 4.567, 16.86], [3.955, 8.549, 14.601], [8.91, 6.794, 15.586], [5.854, 6.614, 18.725], [9.952, 1.922, 16.896]]}, "run_times": ["melt and quench of 2 cells with the learned potential PET-MAD, 64 runs (167 atoms): 2,156 to 4,934 s each on 4 vCPUs (AMD EPYC, Intel Xeon).", "r²SCAN relaxation, 125 runs (167 atoms): 555 to 2,486 s each on 16 vCPUs (AMD EPYC, Intel Xeon).", "HSE06 single point, 4 runs (167 atoms): 668 to 1,699 s each on 16 vCPUs (AMD EPYC, Intel Xeon)."]}